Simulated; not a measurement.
{"formula": "Fe3Al", "space_group": "Fm-3m", "property": "orbital make-up of the electronic states", "method": {"name": "r²SCAN, with Löwdin's projections of the states", "program": "our DFT code", "known_error": "In our tests on 61 crystals, our DFT code and VASP agreed within 0.05 eV on a centre and 1 point on a share nine times in ten, but another choice of orbitals often changes a share by 10 to 60% of itself, and typically moves a centre by 0.1 eV, or by 0.3 for an early metal's d and 0.7 for a metal's p."}, "notes": ["Our DFT code projects the states on free atoms' orbitals, made orthogonal by Löwdin's method, and our own script averages over energy, so counts and shares are approximate.", "A shell's centre is the mean energy of the middle 80% of its filled states, over all its element's atoms, and its marks are the means around their 10% and 90% points. Its count includes its share of the bonds, so a formally empty shell has one too.", "Energies are from the Fermi level, and states are counted down to −12 eV, or −17 for Al 3p. A shell may have gaps between its marks, so its centre is a mean and needn't be a level. Weight in a distant band can pull a mark far out, and the centre too.", "Densities of states are of both spins, and are converged to about 5%, except beside narrow peaks and in dips. Those at the Fermi level are averaged over about 0.1 eV, so beside a steep edge they take in its tail.", "The rest of the states lies in shells that aren't named, such as most elements' outer s, or in no orbital, as between the atoms. Most metals' empty p shells aren't projected on, so their neighbours' counts and shares take in part of that weight.", "The remaining notes are on the crystal's structure and ground state.", "A real form can lie above another if it is made at high pressure or temperature. DFT can also misrank two forms, as r²SCAN puts rutile above anatase, and hcp Co above bcc.", "r²SCAN puts the magnetic metals Cr, Fe and Co too low in energy beside many of their compounds, so one that has been made can seem unstable, most of all where that element is among its competing phases.", "r²SCAN can give a metal moments that are too large, or that the real one lacks, and can choose the wrong order."], "caution": "The crystal's structure or ground state is in some doubt; see the notes after the results.", "values": {"filled_shells": {"Fe 3d": {"electrons_per_atom": 6.8, "centre_eV": -2.61, "lower_mark_eV": -4.6, "upper_mark_eV": -0.9}, "Al 3p": {"electrons_per_atom": 2.8, "centre_eV": -3.69, "lower_mark_eV": -6.5, "upper_mark_eV": -1.1}}, "states_at_the_fermi_level_per_eV_per_atom": 1.13, "mean_states_per_eV_per_atom_in_ranges_from_the_fermi_level": {"−1.5 to 0 eV": 0.92, "−0.3 to 0 eV": 0.8, "0 to 0.3 eV": 0.85, "0 to 1.5 eV": 0.52}, "shares_at_the_fermi_level_percent": {"Fe 3d": 85, "Al 3p": 6, "the rest": 8}, "states_at_the_fermi_level_per_eV_per_atom_of_its_element": {"Fe 3d": 1.29, "Al 3p": 0.29}}, "structure": {"cell": {"a": 5.785}, "sites": [["Fe", "4a", 0, 0, 0], ["Fe", "8c", 0.25, 0.25, 0.25], ["Al", "4b", 0.5, 0.5, 0.5]], "relaxed_in": "r²SCAN", "starting_structure": "a calculated one from the Materials Project"}, "ground_state": {"method": "r²SCAN", "program": "our DFT code", "energy_above_hull_meV_per_atom": 41, "magnetic_order": "ferromagnetic"}, "notes_on_the_results": {"notes": ["Within 1.5 eV of the Fermi level the density of states, per eV and atom and averaged over about 0.1 eV, is highest (1.62) at −1.30 eV. It stays above half of that from −2.33 to −0.78 eV. Within 1.5 eV of the Fermi level it is lowest (0.17) at +1.30 eV.", "The remaining notes are on the crystal's structure and ground state.", "Another structure of this formula, one from the Materials Project in space group Pm-3m, lies 34 meV per atom below the crystal."]}, "run_times": {"this_property": ["Our DFT code, r²SCAN single point with density of states (4 atoms, 11×11×11 k-mesh, 20×20×20 k-mesh for the density of states, spin-polarised): 12 s on 4 vCPUs (AMD EPYC)."]}}